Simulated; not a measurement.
{"formula": "AgFeO2", "space_group": "R-3m", "property": "electronic permittivity and Born charges", "method": {"name": "HSE06 perturbation theory, with the ions held, on the structure from r²SCAN+U (U = 2.5 eV on Fe), in its magnetic order and averaged over that order's domains", "program": "dft", "known_error": "In our tests of HSE06 on 15 magnetic insulators, beside four in which it gave no value or didn't finish, the electronic permittivity was typically 6% from the measured one, and no crystal's mean error was much over 10%, except in two compounds of Eu, whose values were 20 and 51% too high."}, "notes": ["The indices and the reflectance, at normal incidence, hold well below the gap and above the vibrations, and the polarisability is by Clausius and Mossotti's relation. A single permittivity is a mean over directions, and the single index and the reflectance follow from the mean electronic permittivity. The principal indices are listed lowest first, and the birefringence is their spread.", "Tensors have x along a and y in the plane of a and b, and a Born tensor is that of the atom at its site's listed position, with a row for each direction of the field.", "The structure's stability wasn't tested in HSE06.", "The remaining notes are on the crystal's structure and ground state.", "In our tests on oxides, the gap in r²SCAN with a U missed measured ones by 0.5 eV on average, and was about as often too wide as too narrow.", "r²SCAN+U can choose the wrong magnetic order, or give one to a crystal that really has none."], "caution": "The crystal's structure or ground state is in some doubt; see the notes after the results.", "structure": {"cell": {"a": 3.043, "c": 18.672}, "sites": [["Ag", "3a", 0, 0, 0], ["Fe", "3b", 0, 0, 0.5], ["O", "6c", 0, 0, 0.1118]], "relaxed_in": "r²SCAN+U (U = 2.5 eV on Fe)", "starting_structure": "a measured one from the Crystallography Open Database"}, "values": {"electronic_permittivity": 6.12, "refractive_index": 2.47, "principal_refractive_indices": [2.385, 2.518, 2.518], "birefringence": 0.133, "reflectance_below_the_gap": 0.18, "electronic_polarisability_Å3_per_formula_unit": 7.51, "electronic_permittivity_tensor": [[6.34, 0, 0], [0, 6.34, 0], [0, 0, 5.69]], "born_charges_e": [{"site": "Ag", "mean": 1.11, "tensor": [[0.68, 0, 0], [0, 0.68, 0], [0, 0, 1.96]]}, {"site": "Fe", "mean": 3.71, "tensor": [[4.24, 0, 0], [0, 4.24, 0], [0, 0, 2.66]]}, {"site": "O", "mean": -2.41, "tensor": [[-2.46, 0, 0], [0, -2.46, 0], [0, 0, -2.31]]}]}, "ground_state": {"method": "r²SCAN+U", "program": "dft", "energy_above_hull_meV_per_atom": 0, "magnetic_order": "antiferromagnetic"}, "notes_on_the_results": {"notes": ["The remaining notes are on the crystal's structure and ground state.", "In its magnetic order, a distortion strains the crystal by up to 0.2%, which is averaged out in the structure that is given."]}, "run_times": {"this_property": ["HSE06 single point (16 atoms, 24 k-points, spin-polarised): 24 s on 16 vCPUs (AMD EPYC).", "HSE06 DFPT permittivity and Born charges with their ground state (16 atoms, 24 k-points, further k-points of its own for the field's response, spin-polarised): 14 min on 16 vCPUs (AMD EPYC).", "Together these used 3.8 vCPU-hours."]}}